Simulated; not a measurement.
{"formula": "CdP3", "space_group": "Pmmn", "property": "optical response and colour of a metal", "method": {"name": "r²SCAN", "program": "dft", "known_error": "In our tests on 21 metals, its reflectance near 633 nm missed the measured one by 4 percentage points in the median, but by 19 to 28 in copper, TiN and AuAl₂, and in an earlier test by 38 in VN."}, "notes": ["The spectrum is that of independent particles, without local fields or spin–orbit coupling. The free electrons' damping isn't calculated, but taken as 0.1 eV. The transitions between bands are smeared by 0.1 eV, and their lifetimes, which would smooth peaks and dips, are left out.", "A reflectance is a flat surface's at normal incidence, and the colour is that of its mirror reflection in daylight. They and ε are means over polarisations. The film is free-standing and has that mean ε, and the sunlight is AM1.5G. The sphere is far smaller than the wavelength, and a value for a range is a mean over photon energy. The dip is the lowest clear local minimum from 390 to 750 nm, and its place is only rough.", "The lowest plasmon is taken as the first energy at which ε₁ rises through zero with an ε₂ under 2, or under 5 if that zero is sharp. The strongest peak of energy loss can lie far higher."], "caution": "Some of these results are doubtful; see the notes after them.", "structure": {"origin_choice": 2, "cell": {"a": 4.297, "b": 7.48, "c": 5.281}, "sites": [["Cd", "2a", 0.25, 0.25, 0.0746], ["P", "2b", 0.25, 0.75, 0.191], ["P", "4e", 0.25, 0.5017, 0.4123]], "relaxed_in": "r²SCAN", "starting_structure": "a calculated one from the Alexandria database"}, "values": {"unscreened_plasma_energy_of_free_electrons_eV": 4.14, "least_unscreened_plasma_energy_over_polarisations_eV": 0.34, "polarisation_of_plasmon_and_onset": "along a", "lowest_plasmon_eV": 2.1, "interband_onset_eV": 0.8, "width_of_clear_window_above_plasmon_eV": 0.0, "reflectance_percent": {"450 nm": 34, "550 nm": 27, "633 nm": 38, "650 nm": 41}, "permittivity_at_633_nm": {"ε1": 7.7, "ε2": 1.5}, "dip_in_reflectance": {"wavelength_nm": 560, "reflectance_percent": 27}, "interband_ε2": {"0.5 eV": 0.0, "0.75 eV": 0.28, "1 eV": 0.71, "1.25 eV": 0.79, "1.5 eV": 0.93, "2 eV": 1.3, "3 eV": 6.5, "5 eV": 13}, "colour_CIELAB": {"L*": 61, "a*": 9, "b*": -6, "C*": 11}, "sunlight_absorbed_by_an_opaque_piece_percent": 58, "daylight_through_a_10_nm_film_percent": 67, "width_of_hyperbolic_range_eV": 1.65, "absorption_of_a_small_sphere_in_water_um2_per_um3": {"400 to 700 nm": 10, "700 to 1350 nm": 2.5}, "mean_interband_ε2_from_800_to_2500_nm": 0.57}, "ground_state": {"method": "r²SCAN", "program": "dft", "energy_above_hull_meV_per_atom": 80, "magnetic_order": "none"}, "notes_on_the_results": {"notes": ["The free electrons' plasma energy is 4.14 eV (7.1 along a, 0.5 along b and 0.3 along c). The plasmon is given for light polarised along a, where the crystal conducts best. With the transitions between bands, the lowest plasmon lies at 2.10 eV, where that polarisation's ε₁ rises through zero and ε₂, with the free electrons' part, is 2.3. With such a loss a zero counts only if its width is under a fifth of its energy, and this one's width is 0.32 eV. By axis, the lowest plasmons are: 2.10 eV along a, none under 8 eV (a zero at 0.12 eV is too damped) along b and none under 8 eV along c.", "Up to 8 eV, the mean ε₂ of the transitions between bands has a local peak of 18 at 4.5 eV. For light polarised along a, the ε₂ of the transitions between bands first reaches 1 at 0.80 eV. It is over 1 at the plasmon, so no clear window, in which it would stay under 1, opens there.", "At 633 nm, by axis, ε is −2.2 + 2.3i along a, 14 + 0.85i along b and 11 + 1.3i along c. Depending on the polarisation, it reflects 51% along a, 34% along b and 30% along c, a contrast of 21 points.", "Between 0.5 and 5 eV, a small sphere of it in water absorbs with its most prominent peak at 1.89 eV, where its cross-section for each volume is 30 μm² per μm³ and ε is −3.4 + 2.3i for the polarisation that absorbs most. By 5 eV that cross-section has risen further, to 40. The sphere's plasmon needs ε₁ near −3.5 and a small ε₂.", "From 0.3 eV, the lowest energy that is looked at, to 1.95 eV the crystal is hyperbolic: ε₁ is negative for one polarisation and positive for another, and in both larger in size than ε₂. The loss matters least at 0.79 eV, where ε is −70 + 11i along a, 11 + 0.14i along b and 9.4 + 0.09i along c. Its upper end is set by the negative ε₁, and just beyond it ε is −2.2 + 2.3i along a.", "Its free electrons move almost only along one direction. Such a metal often opens a gap by a Peierls distortion, which needs a larger cell or less symmetry than the relaxation allows."]}, "run_times": {"this_property": ["r²SCAN single point with independent-particle optics (8 atoms, 336 k-points, 168-point k-mesh for the optics, 85 bands, k·p interpolation between the k-points): 61 s on 4 vCPUs (Intel Xeon)."]}}